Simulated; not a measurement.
{"formula": "Sr6MgTe8O22", "space_group": "P1", "property": "Bader charges", "method": {"name": "r²SCAN, with Bader's analysis of the density", "program": "our DFT code", "known_error": "In our tests on over 100 crystals, our DFT code's and VASP's mean charges of an element differed by 0.01 e in the median, and by about 0.3 e at most, in perchlorates, where our DFT code's match a calculation with all the electrons."}, "notes": ["Sites are numbered by element in the order of the structure's list, and are given only where an element's atoms differ by 0.05 e or more.", "A Bader charge is not an oxidation state: in a salt it's usually smaller, and in an alloy it also counts how the atoms share the space.", "Our own script averages the atoms' charges, and gives any maximum of the density on a bond between two like atoms of a non-metal or metalloid to those atoms.", "The values leave out spin–orbit coupling.", "The remaining notes are on the crystal's structure and ground state.", "The gap in r²SCAN is typically 20 to 30% too narrow, by our tests."], "caution": "The crystal's structure or ground state is in some doubt; see the notes after the results.", "structure": {"cell": {"a": 7.789, "b": 9.705, "c": 9.902, "alpha": 102.61, "beta": 99.43, "gamma": 112.24}, "sites": [["Sr", "1a", 0, 0, 0], ["Sr", "1a", 0.0133, 0.5319, 0.4217], ["Sr", "1a", 0.3843, 0.2802, 0.3924], ["Sr", "1a", 0.4253, 0.7353, 0.9306], ["Sr", "1a", 0.5611, 0.1913, 0.0637], ["Sr", "1a", 0.8812, 0.5477, 0.9005], ["Mg", "1a", 0.4214, 0.2685, 0.7472], ["Te", "1a", 0.0769, 0.3099, 0.6656], ["Te", "1a", 0.1437, 0.9415, 0.6284], ["Te", "1a", 0.2201, 0.4259, 0.1094], ["Te", "1a", 0.277, 0.855, 0.2614], ["Te", "1a", 0.6435, 0.6463, 0.6353], ["Te", "1a", 0.6915, 0.0774, 0.7512], ["Te", "1a", 0.7387, 0.667, 0.1997], ["Te", "1a", 0.7977, 0.1085, 0.3129], ["O", "1a", 0.0285, 0.7684, 0.3119], ["O", "1a", 0.1144, 0.5155, 0.7677], ["O", "1a", 0.1321, 0.3453, 0.4877], ["O", "1a", 0.1885, 0.718, 0.0743], ["O", "1a", 0.2387, 0.0176, 0.2143], ["O", "1a", 0.2407, 0.7947, 0.6128], ["O", "1a", 0.2824, 0.5372, 0.3013], ["O", "1a", 0.2759, 0.0727, 0.8209], ["O", "1a", 0.3047, 0.2734, 0.1306], ["O", "1a", 0.3171, 0.0961, 0.5612], ["O", "1a", 0.4446, 0.5431, 0.0561], ["O", "1a", 0.5602, 0.9534, 0.1765], ["O", "1a", 0.5634, 0.4688, 0.702], ["O", "1a", 0.6211, 0.9731, 0.8849], ["O", "1a", 0.6634, 0.2606, 0.8385], ["O", "1a", 0.7006, 0.258, 0.3503], ["O", "1a", 0.7083, 0.5574, 0.479], ["O", "1a", 0.7694, 0.4842, 0.1357], ["O", "1a", 0.7808, 0.7482, 0.0466], ["O", "1a", 0.8821, 0.759, 0.7718], ["O", "1a", 0.9079, 0.1786, 0.1735], ["O", "1a", 0.9518, 0.1551, 0.8416]], "relaxed_in": "r²SCAN", "starting_structure": "a calculated one from the Materials Project"}, "values": {"mean_charges_e": {"Sr": 1.67, "Mg": 1.73, "Te": 2.12, "O": -1.3}, "charges_of_unlike_sites_e": {"Te1": 1.05, "Te2": 2.24, "Te3": 2.3, "Te4": 2.35, "Te5": 2.23, "Te6": 2.23, "Te7": 2.32, "Te8": 2.21, "O1": -1.29, "O2": -1.28, "O3": -1.3, "O4": -1.31, "O5": -1.3, "O6": -1.24, "O7": -1.27, "O8": -1.35, "O9": -1.31, "O10": -1.38, "O11": -1.29, "O12": -1.3, "O13": -1.38, "O14": -1.31, "O15": -1.38, "O16": -1.3, "O17": -1.26, "O18": -1.29, "O19": -1.31, "O20": -1.28, "O21": -1.28, "O22": -1.26}, "mean_basin_volumes_Å3": {"Sr": 17.4, "Mg": 5.6, "Te": 22.0, "O": 16.4}}, "ground_state": {"method": "r²SCAN", "program": "our DFT code", "energy_above_hull_meV_per_atom": 94, "magnetic_order": "none"}, "notes_on_the_results": {"notes": ["The remaining notes are on the crystal's structure and ground state.", "Another structure of this formula, one from the Materials Project in space group P1 too but with its atoms arranged differently, lies 11 meV per atom below the crystal."]}, "run_times": {"this_property": ["Our DFT code, r²SCAN single point with Bader charges (37 atoms, 72 k-points): 2.3 min on 16 vCPUs (Intel Xeon)."]}}